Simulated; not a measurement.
{"material": "amorphous Al₀.₉Hf₀.₁O₁.₅₅ on Si", "family": "amorphous insulators on silicon, germanium and other cubic channels", "design": {"channel": "Si", "host": "Al", "guest": "Hf", "share": 0.1, "nitrogen": 0}, "what": "one cell of amorphous Al₀.₉Hf₀.₁O₁.₅₅", "formula": "Al42Hf5O73", "method": "Quenched from the melt with the learned potential PET-MAD, which also gave the vibrations, and relaxed with its cell in r²SCAN (our DFT code). The gap with vibrations is from one snapshot, so its difference from the gap at rest is noisy. A gap is at Γ. It passes over one filled level for every 20 anions, and up to as many empty ones that are spread over fewer than ten atoms. Our DFT code is version 0.2.0, and VASP is version 6.6.1, in our patched build r10. PET-MAD gives forces in two ways, as the gradient of its energy and by a quicker direct prediction, which needn't agree with it. This cell was quenched with the gradient, and the glasses in the method's own check against measurements with the direct forces. The optical permittivity is from r²SCAN in VASP.", "check_against_measurements": {"summary": "This method failed its check, against internal photoemission from one group on 12 channels and photoemission from seven groups on silicon. Between channels, a change in the insulator's conduction edge over the channel's valence edge was 0.68 eV off (root mean square), where 0.5 was allowed and predicting no change gives 0.70. A change of insulator was 0.69 eV off for electrons, against 0.64, and 0.87 for holes, against 0.92. Without silica, both were about twice as far off as predicting no change. Against internal photoemission, the conduction edges of insulators other than silica lay 0.5 eV too low on silicon, on average, and 0.5 eV too high on germanium. Barriers for holes were 0.7 eV too high on average, and Al₂O₃'s and HfO₂'s on silicon 0.9 to 2.3 eV too high. Nine of the alloy channels weren't compared, SiGe among them. The channel's gap, which the barrier for electrons subtracts, is unchecked, as are the density, the permittivity and the bonds.", "properties": {}}, "caveats": ["By our own rule, a cell is partly crystallised if its cations' strongest Bragg peak is over half a perfect crystal's. Glassy ones have 0.15 to 0.4 of it, and some lie between.", "The hybrid's gaps of these glasses can miss those of real films by about 2 eV either way. Silica's is 9.9 eV against a measured 8.9 (Afanas'ev and Stesmans, 2000)."], "quench_ps": 14.1, "partly_crystallised": false, "density_g_cm3": 3.897, "optical_permittivity_zz": 2.902, "gap_ev": {"r2scan": 4.638, "hse06": 5.705, "dielectric_dependent_pbe0": 7.393, "dielectric_dependent_pbe0_with_vibrations": 7.092}, "cations": {"Al": {"anions_around": 4.69, "median_bond_angstrom": 1.824}, "Hf": {"anions_around": 6.2, "median_bond_angstrom": 2.069}}, "largest_force_left_ev_angstrom": 0.032, "structure_from_learned_potential": {"lattice_angstrom": [[11.139, 0.0, 0.0], [0.0, 11.139, 0.0], [0.0, 0.0, 11.139]], "sites_fractional": [["O", 0.5226, 0.4281, 0.6229], ["Al", 0.3504, 0.8832, 0.7806], ["O", 0.7113, 0.6153, 0.4895], ["O", 0.3385, 0.1981, 0.6774], ["Al", 0.866, 0.8608, 0.0856], ["O", 0.2548, 0.539, 0.9702], ["Al", 0.4788, 0.8531, 0.4991], ["O", 0.3016, 0.8726, 0.3938], ["O", 0.6824, 0.1386, 0.3193], ["Al", 0.8272, 0.9375, 0.8559], ["O", 0.1258, 0.7805, 0.5583], ["O", 0.8859, 0.6975, 0.633], ["O", 0.2454, 0.619, 0.448], ["Hf", 0.3979, 0.9621, 0.2273], ["O", 0.5418, 0.0151, 0.5989], ["O", 0.7271, 0.8133, 0.787], ["O", 0.0036, 0.9356, 0.132], ["O", 0.9542, 0.041, 0.843], ["Al", 0.8086, 0.3153, 0.6088], ["Al", 0.2206, 0.1593, 0.5703], ["O", 0.2333, 0.2651, 0.001], ["O", 0.8951, 0.5557, 0.841], ["O", 0.3314, 0.5723, 0.2355], ["O", 0.5383, 0.1789, 0.8003], ["O", 0.717, 0.3783, 0.4837], ["Al", 0.7154, 0.6952, 0.6295], ["Al", 0.615, 0.9177, 0.7147], ["O", 0.8987, 0.4537, 0.5786], ["Al", 0.2536, 0.1276, 0.0798], ["Al", 0.1443, 0.8503, 0.1416], ["O", 0.539, 0.4249, 0.1146], ["Al", 0.8229, 0.04, 0.603], ["O", 0.6738, 0.4044, 0.9154], ["Al", 0.5934, 0.6204, 0.3807], ["Al", 0.9804, 0.7134, 0.301], ["O", 0.7737, 0.9704, 0.0032], ["O", 0.2909, 0.1183, 0.4382], ["Al", 0.1674, 0.7601, 0.8741], ["O", 0.1254, 0.4125, 0.3013], ["Al", 0.8345, 0.9379, 0.3593], ["O", 0.1721, 0.7422, 0.0307], ["O", 0.3519, 0.786, 0.1872], ["O", 0.5225, 0.4749, 0.3737], ["Al", 0.6771, 0.2423, 0.8658], ["O", 0.7392, 0.0263, 0.7381], ["Al", 0.5639, 0.3673, 0.4821], ["O", 0.7727, 0.918, 0.2176], ["Al", 0.079, 0.0072, 0.7448], ["O", 0.3589, 0.8628, 0.6201], ["Al", 0.2718, 0.2066, 0.8435], ["Al", 0.9714, 0.8105, 0.5624], ["O", 0.9233, 0.8159, 0.4098], ["O", 0.4952, 0.9412, 0.8249], ["O", 0.8524, 0.1657, 0.1612], ["O", 0.9325, 0.0653, 0.3471], ["Al", 0.5674, 0.5129, 0.9926], ["Al", 0.9795, 0.2107, 0.8389], ["O", 0.3209, 0.5894, 0.6973], ["O", 0.4562, 0.6321, 0.0068], ["O", 0.5383, 0.213, 0.5071], ["O", 0.9506, 0.2793, 0.6961], ["O", 0.4825, 0.4839, 0.8409], ["Al", 0.9762, 0.4373, 0.2662], ["Al", 0.6168, 0.4534, 0.7551], ["O", 0.6883, 0.5946, 0.7489], ["O", 0.3451, 0.0945, 0.9337], ["O", 0.8912, 0.4743, 0.1308], ["Al", 0.3731, 0.5977, 0.8657], ["Hf", 0.3488, 0.4187, 0.6633], ["O", 0.1171, 0.1641, 0.1873], ["Al", 0.5022, 0.067, 0.9365], ["Al", 0.4931, 0.1561, 0.6516], ["Al", 0.8299, 0.1961, 0.3579], ["O", 0.5191, 0.993, 0.0977], ["O", 0.8888, 0.7954, 0.9338], ["O", 0.8231, 0.1788, 0.5276], ["O", 0.4727, 0.7186, 0.406], ["O", 0.6241, 0.1607, 0.9945], ["O", 0.0978, 0.6768, 0.762], ["O", 0.9328, 0.5693, 0.3508], ["Al", 0.2568, 0.4802, 0.3664], ["Al", 0.8179, 0.4965, 0.445], ["O", 0.1864, 0.9092, 0.8133], ["Al", 0.9832, 0.0833, 0.1939], ["Al", 0.1832, 0.4016, 0.9424], ["O", 0.7227, 0.6042, 0.0028], ["O", 0.9494, 0.9478, 0.6349], ["O", 0.3278, 0.7484, 0.8546], ["Hf", 0.6961, 0.072, 0.1352], ["O", 0.1123, 0.2558, 0.508], ["O", 0.8941, 0.7217, 0.1665], ["O", 0.0292, 0.3604, 0.9243], ["O", 0.1297, 0.1561, 0.7929], ["O", 0.5976, 0.8001, 0.6015], ["O", 0.742, 0.9709, 0.483], ["O", 0.8364, 0.2472, 0.9063], ["O", 0.1638, 0.0181, 0.6058], ["Al", 0.0375, 0.3642, 0.5908], ["Al", 0.3123, 0.7199, 0.3344], ["Al", 0.7882, 0.6056, 0.1499], ["Al", 0.1952, 0.6378, 0.607], ["O", 0.3425, 0.3568, 0.288], ["O", 0.2946, 0.3963, 0.5029], ["O", 0.5146, 0.9607, 0.375], ["O", 0.8869, 0.3429, 0.3487], ["O", 0.1018, 0.5045, 0.6281], ["O", 0.6806, 0.6109, 0.2551], ["O", 0.2494, 0.3629, 0.8025], ["Al", 0.6048, 0.0706, 0.4462], ["Al", 0.7841, 0.6815, 0.87], ["O", 0.2397, 0.9715, 0.1169], ["O", 0.702, 0.3193, 0.7201], ["Al", 0.3174, 0.6582, 0.0876], ["Al", 0.4504, 0.4519, 0.232], ["Al", 0.9778, 0.5837, 0.7076], ["Al", 0.2313, 0.8986, 0.53], ["Hf", 0.2253, 0.2303, 0.3208], ["Hf", 0.8595, 0.4215, 0.9577], ["O", 0.1281, 0.7518, 0.2682], ["O", 0.3483, 0.1396, 0.2091]]}, "structure_after_r2scan": {"lattice_angstrom": [[11.219, -0.134, -0.188], [-0.134, 11.255, 0.009], [-0.188, 0.009, 10.781]], "sites_fractional": [["O", 0.5223, 0.4309, 0.6139], ["Al", 0.3492, 0.8815, 0.7857], ["O", 0.6861, 0.6262, 0.5114], ["O", 0.3431, 0.2045, 0.6802], ["Al", 0.8713, 0.8577, 0.0919], ["O", 0.2551, 0.5382, 0.9672], ["Al", 0.471, 0.858, 0.4976], ["O", 0.3057, 0.8727, 0.392], ["O", 0.6881, 0.1324, 0.3152], ["Al", 0.8381, 0.9411, 0.8559], ["O", 0.1247, 0.7748, 0.5535], ["O", 0.878, 0.7005, 0.6407], ["O", 0.2472, 0.615, 0.4425], ["Hf", 0.4022, 0.9636, 0.2249], ["O", 0.549, 0.0253, 0.6012], ["O", 0.7285, 0.8172, 0.7894], ["O", 0.0087, 0.9325, 0.1453], ["O", 0.9648, 0.0529, 0.8472], ["Al", 0.8, 0.3216, 0.5933], ["Al", 0.212, 0.1502, 0.5885], ["O", 0.218, 0.2596, 0.9998], ["O", 0.8953, 0.5569, 0.8486], ["O", 0.3299, 0.5777, 0.226], ["O", 0.542, 0.1808, 0.798], ["O", 0.7165, 0.3868, 0.4549], ["Al", 0.7043, 0.7125, 0.647], ["Al", 0.6116, 0.9262, 0.7224], ["O", 0.8713, 0.472, 0.5893], ["Al", 0.2531, 0.1317, 0.0892], ["Al", 0.1497, 0.8492, 0.1394], ["O", 0.5501, 0.4366, 0.116], ["Al", 0.8202, 0.0372, 0.6077], ["O", 0.6807, 0.4068, 0.9152], ["Al", 0.5823, 0.6239, 0.3855], ["Al", 0.9885, 0.7083, 0.3079], ["O", 0.788, 0.9726, 0.0055], ["O", 0.299, 0.112, 0.4602], ["Al", 0.1618, 0.7518, 0.8647], ["O", 0.1216, 0.4194, 0.297], ["Al", 0.8357, 0.9266, 0.3669], ["O", 0.1662, 0.7391, 0.0257], ["O", 0.3455, 0.7906, 0.1774], ["O", 0.5091, 0.4823, 0.3683], ["Al", 0.6812, 0.2452, 0.8596], ["O", 0.7423, 0.0294, 0.7471], ["Al", 0.5637, 0.3705, 0.4696], ["O", 0.7739, 0.9084, 0.2194], ["Al", 0.0786, 0.0051, 0.7462], ["O", 0.3559, 0.8724, 0.622], ["Al", 0.2739, 0.2112, 0.8441], ["Al", 0.9723, 0.8061, 0.5732], ["O", 0.9258, 0.8081, 0.4139], ["O", 0.4928, 0.9447, 0.8324], ["O", 0.8658, 0.1667, 0.1815], ["O", 0.9348, 0.0536, 0.3658], ["Al", 0.5728, 0.5224, 0.9882], ["Al", 0.9817, 0.2188, 0.8212], ["O", 0.3138, 0.5784, 0.6899], ["O", 0.4572, 0.634, 0.0036], ["O", 0.5376, 0.2182, 0.4958], ["O", 0.9467, 0.2778, 0.6681], ["O", 0.4855, 0.4851, 0.8371], ["Al", 0.9713, 0.4309, 0.285], ["Al", 0.6195, 0.4576, 0.7515], ["O", 0.6845, 0.6018, 0.7619], ["O", 0.3511, 0.1076, 0.9395], ["O", 0.8819, 0.4615, 0.1446], ["Al", 0.3717, 0.5926, 0.8577], ["Hf", 0.3504, 0.4126, 0.6523], ["O", 0.1269, 0.1587, 0.2084], ["Al", 0.5051, 0.0769, 0.9372], ["Al", 0.4911, 0.1614, 0.6432], ["Al", 0.8386, 0.1859, 0.3585], ["O", 0.5264, 0.9972, 0.0972], ["O", 0.8979, 0.7995, 0.9348], ["O", 0.792, 0.1718, 0.5274], ["O", 0.4692, 0.7249, 0.3977], ["O", 0.6361, 0.1645, 0.996], ["O", 0.0939, 0.6599, 0.7513], ["O", 0.9331, 0.566, 0.3635], ["Al", 0.2575, 0.4825, 0.3506], ["Al", 0.7939, 0.531, 0.4483], ["O", 0.184, 0.9047, 0.8144], ["Al", 0.9935, 0.0777, 0.212], ["Al", 0.1833, 0.4008, 0.9395], ["O", 0.7206, 0.6136, 0.0136], ["O", 0.9424, 0.9407, 0.6496], ["O", 0.3221, 0.742, 0.8493], ["Hf", 0.703, 0.0663, 0.1349], ["O", 0.1241, 0.2478, 0.5031], ["O", 0.8965, 0.7152, 0.1707], ["O", 0.0302, 0.3629, 0.9084], ["O", 0.1369, 0.1601, 0.765], ["O", 0.5816, 0.8074, 0.6127], ["O", 0.7422, 0.9572, 0.4881], ["O", 0.8408, 0.2498, 0.894], ["O", 0.1495, 0.0071, 0.5982], ["Al", 0.0239, 0.3556, 0.5454], ["Al", 0.3065, 0.7212, 0.3286], ["Al", 0.7909, 0.5971, 0.1627], ["Al", 0.1844, 0.6267, 0.5986], ["O", 0.3329, 0.36, 0.2572], ["O", 0.3019, 0.386, 0.4809], ["O", 0.518, 0.9636, 0.3764], ["O", 0.9256, 0.3222, 0.3943], ["O", 0.0869, 0.4956, 0.5997], ["O", 0.7067, 0.5933, 0.2926], ["O", 0.2576, 0.365, 0.8029], ["Al", 0.614, 0.0744, 0.4495], ["Al", 0.7903, 0.6828, 0.8762], ["O", 0.239, 0.9749, 0.1114], ["O", 0.6984, 0.3257, 0.71], ["Al", 0.3157, 0.6622, 0.0766], ["Al", 0.444, 0.4569, 0.2175], ["Al", 0.9629, 0.5694, 0.6961], ["Al", 0.2278, 0.8975, 0.5258], ["Hf", 0.2418, 0.2312, 0.342], ["Hf", 0.8644, 0.4179, 0.9585], ["O", 0.1335, 0.7492, 0.2697], ["O", 0.3566, 0.1365, 0.2193]]}, "run_times": ["r²SCAN and HSE06 on the channel's crystal in our DFT code (8 atoms): 26 s on 16 vCPUs (Intel Xeon).", "melt and quench of the insulator on the channel with PET-MAD, 10 runs (234 atoms): 991 to 3,363 s each on 16 vCPUs (AMD EPYC).", "r²SCAN relaxation of the stack in our DFT code, 10 runs (234 atoms): 95 to 232 s each on 16 vCPUs (AMD EPYC, Intel Xeon).", "melt, quench and vibrations of the glass with PET-MAD, on its energy's gradient, 6 runs (120 atoms): 5,559 to 5,728 s each on 4 vCPUs (AMD EPYC).", "r²SCAN relaxation of the glass in our DFT code, 6 runs (120 atoms): 136 to 316 s each on 16 vCPUs (AMD EPYC, Intel Xeon).", "levels of the glass in our DFT code, once with HSE06 and twice with dielectric-dependent PBE0, 6 runs (120 atoms): 265 to 451 s each on 16 vCPUs (AMD EPYC, Intel Xeon)."]}